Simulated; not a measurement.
{"formula": "CdIn2S4", "space_group": "Fd-3m", "property": "band gap", "method": {"name": "HSE06, without phonons or spin–orbit coupling, but for the values that name the coupling", "program": "dft", "known_error": "In our tests on 150 semiconductors to which it gave 1 to 4 eV, HSE06 missed the measured gap by 0.3 eV on average, and was up to about 1 eV too narrow in ionic ones."}, "notes": ["HSE06's band edges were sought on its k-mesh, at points where the ground state's bands lie at or near their edges, and where its own levels pointed to a narrower gap. So a place that symmetry doesn't fix is usually taken from those bands, and is only rough.", "Coordinates of k are in the reciprocal axes of the conventional cell."], "caution": "The crystal's structure or ground state is in some doubt; see the notes after the results.", "values": {"band_gap_eV": 2.21, "gap_type": "indirect", "valence_top_at": "near k = (0.6, 0.6, 0)", "conduction_bottom_at": "Γ", "least_direct_gap_eV": 2.34, "least_direct_gap_at": "Γ", "band_gap_with_spin_orbit_eV": 2.21}, "measured": ["The measured band gap is 2.35 eV, assuming a direct gap, at room temperature, by optical absorption, on a single crystal, taken here to be of the form with space group Fd-3m (Ruiz-Fuertes et al., arXiv:0711.3702, 2007).", "A measured gap includes the effects of vibrations and of spin–orbit coupling, which usually narrow it, and an optical one is lower again by the exciton's binding. Where the gap is indirect, a value that isn't said to be direct or indirect may be the lowest direct gap.", "Measured: band gap 2.3 eV (spinel).", "Measured: band gap 2.28 eV (300 K, indirect, absorption).", "Measured: band gap 2.2 eV (single crystal, 0 K, electrical measurements).", "Measured: smallest direct gap 2.62 eV (300 K, absorption).", "Measured: smallest direct gap 2.5 eV (300 K, reflectivity)."], "structure": {"origin_choice": 2, "cell": {"a": 10.919}, "sites": [["Cd", "8a", 0.125, 0.125, 0.125], ["In", "16d", 0.5, 0.5, 0.5], ["S", "32e", 0.2595, 0.2595, 0.2595]], "relaxed_in": "r²SCAN", "starting_structure": "a measured one from the Crystallography Open Database"}, "ground_state": {"method": "r²SCAN", "program": "dft", "energy_above_hull_meV_per_atom": 0, "band_gap_eV": 1.76, "magnetic_order": "none"}, "notes_on_the_results": {"notes": ["Spin–orbit coupling doesn't change the gap in r²SCAN on this structure, and so is taken not to change HSE06's.", "The remaining notes are on the crystal's structure and ground state.", "Learned potentials relaxed some other structures of this formula and put them higher, and DFT didn't calculate them, so one may still be lower."]}, "run_times": {"this_property": ["HSE06 single point with band energies (14 atoms, 3×3×3 k-mesh, bands at 4 k-points): 17 s on 16 vCPUs (AMD EPYC).", "r²SCAN+SOC single point with band energies (14 atoms, 3×3×3 k-mesh, with a search for the band edges over many further k-points): 8 s on 16 vCPUs (AMD EPYC).", "Together these used 6.7 vCPU-minutes.", "Of these, the runs added for a study of the band edges with spin–orbit coupling (methods run: r²SCAN+SOC) used 2.1 vCPU-minutes.", "A calculation may also rest on runs that weren't added for it."]}}